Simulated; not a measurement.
{"formula": "LaPd2Sn", "space_group": "Pnma", "property": "relaxed structure and formation energy", "method": {"name": "r²SCAN", "program": "dft", "known_error": "On alloys and other crystals with few anions or none in our tests, it missed measured formation enthalpies by 0.05 eV per atom and volumes by 1.5% on average. Its competing phases and elements may have used any of our builds. Put on one zero, their energies agreed within 0.13 meV per atom in nine of ten, but about one magnetic run in fifty ended in another state."}, "notes": ["A learned potential took the relaxation's first steps, and DFT finished it. No distortion of lower symmetry was looked for, except any that an order of spins or orbitals brings, so the crystal may be unstable against one.", "The values with spin–orbit coupling rest on a further run, with no atom moved. All the others leave it out.", "The hull is built from a list of measured and predicted phases of these elements, in the same method. Most of those were relaxed by a learned potential and then loosely by DFT, which in a few left the potential's cell as it was.", "In our tests the cohesive energies of 22 transition metals missed by 0.4 eV per atom on average, and a compound carries its elements' errors in proportion.", "The states at the Fermi level are averaged over about 0.1 eV.", "The formation energy is relative to double hcp La, fcc Pd (ferromagnetic in r²SCAN, unlike the real metal; the moments lower that metal by about 10 meV per Pd atom) and grey Sn.", "r²SCAN puts grey tin, the reference for Sn, about 0.1 eV per atom too far below white tin, the metal (against the real difference in Mehl et al., arXiv:2010.07168). So a metal's formation energy can be about 0.1 eV too high for each Sn atom, as our fit to measured intermetallics also finds, with a wide scatter. That changes its energy above the hull only where elemental Sn is a competing phase."], "structure": {"cell": {"a": 7.866, "b": 7.116, "c": 6.352}, "sites": [["La", "4c", 0.0343, 0.25, 0.1741], ["Pd", "8d", 0.1757, 0.0515, 0.5727], ["Sn", "4c", 0.3776, 0.25, 0.8277]], "relaxed_in": "r²SCAN", "before_relaxation": {"source": "a calculated one from the Alexandria database", "space_group": "Pnma", "cell": {"a": 7.841, "b": 7.188, "c": 6.39}, "sites": [["La", "4c", 0.0329, 0.25, 0.1733], ["Pd", "8d", 0.1798, 0.0507, 0.5702], ["Sn", "4c", 0.3806, 0.25, 0.828]]}}, "values": {"formation_energy_eV_per_atom": -0.9, "energy_above_hull_meV_per_atom": 0, "cohesive_energy_eV_per_atom": 4.75, "band_gap_eV": 0.0, "states_at_fermi_level_per_eV_per_atom": 0.31, "unenhanced_sommerfeld_coefficient_mJ_per_K2_per_mol_of_atoms": 0.73, "density_g_per_cm3": 8.79, "volume_Å3_per_atom": 22.22, "magnetic_order": "none", "formation_energy_with_spin_orbit_eV_per_atom": -0.897, "band_gap_with_spin_orbit_eV": 0.0, "states_at_fermi_level_with_spin_orbit_per_eV_per_atom": 0.31, "dimensions_of_bonding": 3, "is_polar": false, "nearest_neighbours_Å": {"Pd–Sn": 2.67, "La–Pd": 3.11}, "neighbours": {"La": "8 Pd at 3.11 to 3.52 Å and 3 Sn (1 at 3.40, 1 at 3.42 and 1 at 3.48 Å) [2 more Sn at 3.75 Å]", "Pd": "3 Sn (1 at 2.67, 1 at 2.68 and 1 at 2.81 Å), 4 Pd (1 at 2.83, 1 at 3.01 and 2 at 3.46 Å) and 4 La at 3.11 to 3.52 Å", "Sn": "6 Pd (2 at 2.67, 2 at 2.68 and 2 at 2.81 Å) and 3 La (1 at 3.40, 1 at 3.42 and 1 at 3.48 Å) [2 more La at 3.75 Å]"}, "lowest_mixture_of_other_formulas": [{"formula": "La4Pd12Sn", "space_group": "Im-3m", "share_of_atoms": 0.386, "formation_energy_eV_per_atom": -0.85, "structure_is_from": "Alexandria"}, {"formula": "LaPd2Sn2", "space_group": "P4/nmm", "share_of_atoms": 0.341, "formation_energy_eV_per_atom": -0.861, "structure_is_by_analogy": true}, {"formula": "LaPdSn", "space_group": "P-62m", "share_of_atoms": 0.273, "formation_energy_eV_per_atom": -0.985, "structure_is_from": "the Materials Project"}], "energy_above_that_mixture_meV_per_atom": -9}, "notes_on_the_results": {"notes": ["Learned potentials relaxed some other structures of this formula and put them higher, and DFT didn't calculate them. The nearest is in space group Fm-3m, and is estimated to lie about 120 meV per atom higher.", "The relaxed crystal is itself among the listed phases, one from Alexandria.", "No lower state came from starting with parallel spins."]}, "run_times": {"relaxation_and_ground_state": ["The learned potential PET-MAD, first guess at the structure, which DFT may not use (16 atoms): 7 s on 4 vCPUs (AMD EPYC).", "r²SCAN single point, 2 runs (16 atoms): 24 s (96 k-points, light settings) and 32 s (36 k-points, spin-polarised) on 4 vCPUs (Intel Xeon).", "r²SCAN single point, 3 runs (16 atoms): from 12 s (96 k-points, spin-polarised, light settings) to 35 s (280 k-points) on 16 vCPUs, summing to 74 s.", "r²SCAN relaxation (16 atoms, 120 k-points, 6 steps): 20 s on 16 vCPUs (AMD EPYC).", "r²SCAN single point with band energies (16 atoms, 120 k-points, bands at 142 k-points): 29 s on 16 vCPUs (AMD EPYC).", "r²SCAN single point with density of states (16 atoms, 54 k-points, 432-point k-mesh for the density of states): 17 s on 16 vCPUs (AMD EPYC).", "r²SCAN+SOC single point with density of states (16 atoms, 54 k-points, 432-point k-mesh for the density of states): 38 s on 16 vCPUs (AMD EPYC).", "Together these used 52 vCPU-minutes."]}}